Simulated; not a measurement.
{"formula": "LaNi2Cu", "space_group": "R-3m", "property": "plasma frequency and Fermi velocity", "method": {"name": "r²SCAN", "program": "The DFT code and BoltzTraP2 26.3.1", "known_error": "In our tests on 28 metals, its plasma frequencies missed the measured ones by 13% in the median and were mostly too high, most of all in the magnets Fe and FeSn, at 1.7 and 2.6 times the measured."}, "notes": ["BoltzTraP2 interpolated the bands from 299 irreducible k-points. The sums over the Fermi surface are at 300 K, without spin–orbit coupling. The plasma frequency is Drude's, unscreened. All electrons are taken to have one mean free path λ, which isn't calculated. Correlations that make electrons heavier are left out."], "structure": {"cell": {"a": 4.151, "c": 14.054}, "sites": [["La", "3a", 0, 0, 0], ["Ni", "6c", 0, 0, 0.1895], ["Cu", "3b", 0, 0, 0.5]], "relaxed_in": "r²SCAN", "starting_structure": "a calculated one from the Alexandria database"}, "values": {"plasma_frequency_eV": 4.72, "rms_fermi_velocity_1e5_m_per_s": 4.93, "resistivity_times_mean_free_path_1e-16_ohm_m2": 11.2, "lowest_plasma_frequency_eV": 3.01, "highest_plasma_frequency_eV": 5.38, "resistivity_times_mean_free_path_along_best_axis_1e-16_ohm_m2": 8.77, "resistivity_times_mean_free_path_along_worst_axis_1e-16_ohm_m2": 25.0}, "ground_state": {"method": "r²SCAN", "program": "dft", "energy_above_hull_meV_per_atom": 14, "magnetic_order": "none"}, "notes_on_the_results": {"notes": ["The plasma frequency is 5.38 eV in the ab plane and 3.01 along c, with a root mean square of 4.72. On their own k-mesh, these sums have 0.61 states per eV and atom at the Fermi level.", "The resistivity times λ is 8.77 × 10⁻¹⁶ Ω m² in the ab plane and 25.0 along c, with a harmonic mean of 11.2."]}, "run_times": {"this_property": ["r²SCAN single point with band energies, 3 runs (4 atoms, 675 k-points): from 12 s (bands at 146 k-points) to 16 s (bands at 320 k-points) on 4 vCPUs, summing to 44 s.", "BoltzTraP2, band interpolation and Boltzmann transport, 2 runs (4 atoms, 4 bands): 5 s (146 irreducible k-points) and 6 s (299 irreducible k-points) on 4 vCPUs (AMD EPYC).", "Together these used 3.7 vCPU-minutes."]}}